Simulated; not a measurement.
{"formula": "BiScO3", "space_group": "R-3", "property": "lattice thermal conductivity", "of": {"temperature_K": 600}, "method": {"name": "the phonons' Boltzmann equation with three-phonon, four-phonon and isotope scattering, and wave-like tunnelling between branches, on forces from r²SCAN", "program": "The DFT code, phono3py 4.13 and FourPhonon 1.3, with our own scripts for the force constants", "known_error": "In our tests near 300 K, some in PBEsol, crystals that were too anharmonic for this method or had imaginary modes came out at 0.3 to 4 times the measured value."}, "notes": ["The crystal is taken as perfectly ordered, and any mixing of its elements on one kind of site, as in a solid solution, would usually lower the conductivity, and greatly if their masses differ widely.", "Wavevectors q are in the reciprocal axes of the conventional cell.", "The vibrations are calculated without spin–orbit coupling, which can shift them with such heavy atoms.", "The remaining notes are on the crystal's structure and ground state.", "With spin–orbit coupling a gap in r²SCAN is usually too narrow, so it needn't be nearer the real one than the gap without."], "caution": "Some of these results are doubtful; see the notes after them.", "values": {"conductivity_W_per_m_K": null}, "structure": {"cell": {"a": 5.714, "c": 14.603}, "sites": [["Bi", "6c", 0, 0, 0.1378], ["Sc", "6c", 0, 0, 0.3538], ["O", "18f", 0.0296, 0.4152, 0.9178]], "relaxed_in": "r²SCAN", "starting_structure": "a calculated one from the Alexandria database"}, "ground_state": {"method": "r²SCAN", "program": "dft", "energy_above_hull_meV_per_atom": 93, "magnetic_order": "none"}, "notes_on_the_results": {"notes": ["The conductivity isn't settled, since at 600 K the calculated widths of its phonons are on average 14.9% of their frequencies, and we trust this perturbation theory only up to 8%. The fitted force constants give no imaginary phonon.", "The solution itself came to 1.74 W/(m K), as a mean over directions. That and the figures below may be far off, and count as no values. In our tests, crystals that were too anharmonic mostly came out at 0.4 to 0.9 times their measured conductivities, but CuI at 4 times. The force constants were fitted to the forces in 142 randomly displaced supercells, with Born charges found by perturbation theory with r²SCAN.", "By direction, the solution came to 1.86 W/(m K) in the plane of a and b, and 1.50 along c.", "The heat capacity is 2.86 MJ/(m³ K). In displacements as large as classical thermal motion's, the cubic forces are 21% of the harmonic ones. The strongest bonds set that figure, which says little of a loosely held atom. Over all the modes, most of which carry little heat, the phonons' widths are on average 14.9% of their frequencies. Four-phonon collisions make 28% of the scattering of those that carry the heat.", "Half of the heat is carried by phonons below 47 cm⁻¹, and nine tenths below 331, in a spectrum that reaches 626. Half is carried by free paths of over 4.7 nm, in modes that hold 0.68% of the heat capacity. Half is carried by phonons that are faster than 2.4 km/s, and half by those that live longer than 2.2 ps. These medians follow whichever modes still carry the heat, so more scattering can raise them.", "By frequency, in steps of 50 cm⁻¹ from zero, the shares of the heat are 51, 14, 5, 6, 6, 6, 5, 3 and 2%, with 4% above 450. By branch, counted from the lowest at each wavevector, the first 6 carry 18, 25, 18, 3, 2 and 1%, and the other 24 together 32%.", "These are the 8 modes with the largest shares of the heat on this mesh of 1,089 wavevectors, each with its number of equivalent wavevectors, its frequency, speed and lifetime, and their joint share: branch 2 at q = (1/11, 0, 0), ×6, 17 cm⁻¹, 2.9 km/s, 27 ps, 7.5%; branch 3 at q = (1/11, 0, 0), ×6, 33 cm⁻¹, 5.1 km/s, 8.1 ps, 7.1%; branch 1 at q = (1/11, 0, 0), ×6, 15 cm⁻¹, 2.5 km/s, 27 ps, 5.7%; branch 1 at q = (1/11, 0, 1/3), ×6, 24 cm⁻¹, 2.5 km/s, 11 ps, 2.5%; branch 3 at q = (0, 0, 1/3), ×2, 31 cm⁻¹, 3.9 km/s, 9.6 ps, 2.4%; branch 1 at q = (0, 1/11, 1/3), ×6, 22 cm⁻¹, 2.2 km/s, 12 ps, 2.1%; branch 1 at q = (1/11, 1/11, 0), ×6, 24 cm⁻¹, 2.4 km/s, 13 ps, 2.0%; branch 3 at q = (1/11, 0, 1/3), ×6, 43 cm⁻¹, 3.9 km/s, 3.3 ps, 1.8%. The modes nearest Γ also stand for the longer waves that the mesh misses, so their shares, and those of the lowest frequencies, depend on the mesh. The four-phonon rates are sampled at random, so the lifetime and share of a mode that is scattered mostly that way can be far off.", "It would be 20% higher without four-phonon scattering, the same with one isotope of each element, and the same by relaxation times. Tunnelling between modes gives 56% of it, or 0.97 W/(m K), which is left out of the shares of the heat above. Our own correction for the longest sound waves, which phono3py's mesh samples poorly, gives 6% of the conductivity. In grains of 100 nm, whose walls scatter every phonon, it is 1.62 W/(m K), or 93% as much. That includes 0.97 W/(m K) of tunnelling, which was calculated again with the walls' scattering added to the modes' widths. Of the heat in those grains, tunnelling aside, half is carried below 60 cm⁻¹ and nine tenths below 346, and the lowest three branches carry 55%. With tunnelling, the conductivity within such a grain is 1.73 W/(m K) along a, 1.73 along b and 1.42 along c. Tunnelling isn't calculated again for the mean values without four-phonon scattering and with one isotope of each element, but is held at 0.97 W/(m K).", "By the fitted force constants, the lowest optical mode at Γ is 99 cm⁻¹, moving the atoms mostly along c, with 96% of its kinetic energy on Bi; and the lowest mode of the waves that double the cell, at q = (0, 1/2, 1), is 35 cm⁻¹, moving the atoms mostly perpendicular to c, with 97% of its kinetic energy on Bi. Under 40 cm⁻¹ the fit can be off by tens of cm⁻¹, and can hide a weak instability. A mode can be low because its atoms are heavy, so these shares needn't show which atom is held most loosely.", "At 600 K its phonons are strongly damped. Heat then also shifts their frequencies, which is left out, and can change the value by a third or more.", "A separate calculation of its harmonic spectrum, by frozen waves, found no imaginary mode at its own wavevectors.", "The remaining notes are on the crystal's structure and ground state.", "Another structure of this formula, one from the Materials Project in space group C2/c, lies 68 meV per atom below the crystal.", "Without spin–orbit coupling, a wide gap in r²SCAN of an oxide of Bi is typically within about 10% of the measured edge of absorption."]}, "run_times": {"this_property": ["Drawing of randomly displaced supercells: 1 s on 4 vCPUs (AMD EPYC).", "r²SCAN single point, 100 runs: from 16 s (30 atoms, 9 k-points) to 42 s (40 atoms, 12 k-points) on 4 vCPUs (Intel Xeon), summing to 46 min.", "r²SCAN single point, 46 runs (50 atoms): from 11 s (2×2×2 k-mesh) to 25 s (9 k-points) on 16 vCPUs (Intel Xeon), summing to 13 min.", "r²SCAN DFPT permittivity and Born charges with their ground state (10 atoms, 5×5×5 k-mesh, further k-points of its own for the field's response): 19 s on 16 vCPUs (Intel Xeon).", "phono3py and FourPhonon, phonon Boltzmann transport with three-phonon scattering and randomly sampled four-phonon processes, after a fit of force constants to given forces (10 atoms, 1,089 three-phonon q-points): 3.1 min on 16 vCPUs (AMD EPYC).", "Together these used 7.3 vCPU-hours."]}}